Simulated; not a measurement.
{"formula": "PbZrO3", "space_group": "Cm", "property": "phonon spectrum", "method": {"name": "harmonic phonons by finite displacements in r²SCAN", "program": "The DFT code for the forces and phonopy 4.13 for the interpolation, with our own scripts for the force constants and sums", "known_error": "In our tests of r²SCAN on insulators without moments, the highest optical frequency at Γ, without any longitudinal shift, was typically 1.3% from the measured one (91 crystals) and the entropy at 298 K 1.2% (62), with nine in ten within about 6 and 4%, but one soft polar mode was 30% too low."}, "notes": ["The force constants are from frozen waves at 6 distinct wavevectors, on a superlattice that is at least 8 Å across.", "The LO–TO splitting is from Born charges and ε∞ found by perturbation theory with r²SCAN.", "The optical frequencies at Γ are without the shift of the longitudinal modes.", "The sums over the modes are given whether or not the crystal survives to each temperature, and leave out anharmonicity and thermal expansion.", "An instability between the calculated wavevectors could be missed, as could a weak one to a uniform strain.", "The Debye temperature is that of a Debye spectrum with the same mean frequency, and can lie far from the usual one, which rests on the sound waves.", "The dispersion's lines are in the reciprocal axes of the conventional cell, and run from Γ up to the wave that doubles the primitive cell. A point with * is interpolated, which is least sure for the lowest branches, and can make a real mode imaginary. At ζ = 0 the longitudinal modes have their shift for that direction. On a superlattice under 10 Å across, a low mode with * can be off by half or more, as one was in our test of HfVGe. Here the interpolation may well make the lowest modes too soft.", "Wavevectors q are in the reciprocal axes of the conventional cell.", "The vibrations are calculated without spin–orbit coupling, which can shift them with such heavy atoms.", "The remaining notes are on the crystal's structure and ground state.", "The gap in r²SCAN is typically 20 to 30% too narrow, by our tests.", "With spin–orbit coupling a gap in r²SCAN is usually too narrow, so it needn't be nearer the real one than the gap without."], "caution": "Some of these results are doubtful; see the notes after them.", "values": {"has_imaginary_modes": null, "highest_frequency_cm-1": 788, "optical_frequencies_at_gamma_cm-1": [6, 45, 57, 66, 98, 112, 144, 164, 176, 191, 215, 224, 227, 234, 256, 267, 280, 309, 315, 330, 418, 487, 494, 510, 534, 554, 758], "highest_longitudinal_frequency_at_gamma_cm-1": 760, "frequencies_at_zone_boundary_cm-1": {"q = (1, 0, 1/2)": [18, 37, 44, 49, 55, 71, 96, 104, 142, 146, 195, 203, 217, 249, 250, 274, 282, 282, 288, 309, 317, 346, 406, 440, 484, 493, 553, 556, 755, 758], "q = (0, 0, 1/2)": [25, 37, 50, 53, 61, 84, 98, 99, 127, 133, 150, 214, 224, 226, 246, 258, 262, 274, 292, 297, 326, 327, 384, 446, 494, 510, 548, 552, 704, 788], "q = (1/2, 1/2, 0)": [28, 39, 56, 59, 75, 75, 115, 122, 133, 164, 176, 185, 205, 214, 227, 247, 258, 263, 276, 284, 286, 325, 397, 421, 495, 506, 535, 544, 704, 726], "q = (1/2, 1/2, 1/2)": [32, 40, 47, 52, 67, 79, 124, 143, 148, 155, 188, 192, 221, 225, 236, 251, 272, 278, 295, 306, 315, 333, 388, 426, 513, 529, 538, 556, 751, 760], "q = (1, 0, 0)": [38, 40, 57, 73, 84, 92, 108, 126, 129, 134, 196, 196, 199, 214, 233, 236, 258, 261, 280, 284, 293, 332, 424, 442, 476, 504, 513, 517, 702, 710]}, "dispersion_cm-1": {"(ζ, 0, 0)": {"ζ = 0": [0, 0, 0, 6, 47, 57, 71, 100, 127, 144, 164, 176, 191, 224, 225, 227, 243, 267, 280, 309, 309, 330, 395, 419, 487, 510, 519, 554, 665, 758], "ζ = 1/2*": [21, 37, 50, 59, 71, 78, 90, 114, 135, 164, 173, 177, 201, 211, 220, 235, 250, 269, 273, 293, 298, 334, 409, 428, 488, 507, 515, 534, 690, 730], "ζ = 1": [38, 40, 57, 73, 84, 92, 108, 126, 129, 134, 196, 196, 199, 214, 233, 236, 258, 261, 280, 284, 293, 332, 424, 442, 476, 504, 513, 517, 702, 710]}, "(0, ζ, 0)": {"ζ = 0": [0, 0, 0, 43, 45, 66, 98, 112, 114, 144, 164, 176, 203, 215, 227, 234, 256, 267, 280, 302, 315, 330, 388, 418, 489, 494, 534, 550, 665, 760], "ζ = 1/2*": [34, 43, 55, 59, 72, 78, 106, 119, 137, 166, 173, 190, 210, 212, 230, 239, 254, 259, 276, 289, 299, 322, 403, 420, 489, 501, 531, 548, 693, 741], "ζ = 1": [38, 40, 57, 73, 84, 92, 108, 126, 129, 134, 196, 196, 199, 214, 233, 236, 258, 261, 280, 284, 293, 332, 424, 442, 476, 504, 513, 517, 702, 710]}, "(0, 0, ζ)": {"ζ = 0": [0, 0, 0, 6, 45, 57, 71, 111, 123, 144, 164, 177, 191, 224, 227, 233, 238, 267, 280, 302, 309, 325, 409, 422, 487, 510, 520, 554, 664, 758], "ζ = 1/4*": [18, 38, 47, 51, 71, 83, 87, 110, 128, 163, 164, 190, 215, 216, 221, 238, 244, 264, 277, 300, 324, 337, 395, 433, 498, 514, 530, 552, 683, 770], "ζ = 1/2": [25, 37, 50, 53, 61, 84, 98, 99, 127, 133, 150, 214, 224, 226, 246, 258, 262, 274, 292, 297, 326, 327, 384, 446, 494, 510, 548, 552, 704, 788]}}, "density_of_states": {"bin_width_cm-1": 40, "percent_of_modes": [5, 14, 5, 8, 8, 10, 12, 8, 4, 2, 4, 0, 6, 7, 0, 0, 0, 2, 3, 1]}, "mean_frequency_cm-1": 276, "mean_frequency_by_element_cm-1": {"Pb": 68, "Zr": 223, "O": 362}, "debye_temperature_of_the_mean_frequency_K": 529, "widest_gap_cm-1": 100, "branch_groups": [{"branches": 22, "range_cm-1": [0, 363], "kinetic_energy_percent": {"O": 47, "Pb": 27, "Zr": 25}}, {"branches": 2, "range_cm-1": [377, 447], "kinetic_energy_percent": {"O": 90}}, {"branches": 4, "range_cm-1": [476, 561], "kinetic_energy_percent": {"O": 95}}, {"branches": 2, "range_cm-1": [661, 788], "kinetic_energy_percent": {"O": 97}}], "zero_point_energy_meV_per_atom": 51.3, "vibrational_free_energy_meV_per_atom": {"50 K": 50, "100 K": 47, "200 K": 31, "298 K": 7, "600 K": -107, "1000 K": -315}, "vibrational_entropy_J_per_K_mol_atoms": {"50 K": 4.2, "100 K": 9.9, "200 K": 20.0, "298 K": 27.8, "600 K": 43.5, "1000 K": 55.9}, "isochoric_heat_capacity_J_per_K_mol_atoms": {"50 K": 5.8, "100 K": 11.2, "200 K": 17.8, "298 K": 20.8, "600 K": 23.7, "1000 K": 24.5}, "isochoric_specific_heat_at_298_K_J_per_g_K": 0.301, "mean_on_site_force_constant_N_per_m": {"Pb": 95, "Zr": 328, "O": 156}, "rms_displacement_along_one_axis_at_298_K_Å": null, "rms_displacement_along_one_axis_at_0_K_Å": null, "rms_displacement_by_axis_at_298_K_Å": null}, "structure": {"cell": {"a": 8.39, "b": 8.267, "c": 4.203, "beta": 90.6}, "sites": [["Pb", "2a", 0, 0, 0], ["Pb", "2a", 0.4837, 0, 0.9485], ["Zr", "4b", 0.2133, 0.2505, 0.5209], ["O", "2a", 0.1613, 0, 0.5526], ["O", "2a", 0.7129, 0, 0.5795], ["O", "4b", 0.1873, 0.233, 0.0392], ["O", "4b", 0.4516, 0.2193, 0.5635]], "relaxed_in": "r²SCAN", "starting_structure": "a calculated one from the Materials Project"}, "ground_state": {"method": "r²SCAN", "program": "dft", "energy_above_hull_meV_per_atom": 38, "magnetic_order": "none"}, "notes_on_the_results": {"notes": ["No mode is imaginary at the wavevectors that were calculated. Between them the interpolation dips to 11i cm⁻¹ in a few modes, which is probably its own error. Calculated directly at q = (1/4, 0, 0), where it gave 3i, the lowest mode is 16 cm⁻¹.", "The mode of 6 cm⁻¹ at Γ is within the calculation's noise of zero, and so might be imaginary.", "The zone's boundary is listed only where a wave doubles the cell. The softest mode there has 71% of its kinetic energy on Pb and 26% on O. O moves furthest.", "The displacements are unsettled and may be far off, and the sums at 50 to 200 K are less sure than the rest, since they rest on the longest waves, which the interpolation makes too soft.", "The remaining notes are on the crystal's structure and ground state.", "The crystal's relaxation began in space group Pm with 20 atoms in the primitive cell, and ended within 0.03 Å of the higher symmetry of space group Cm."]}, "run_times": {"this_property": ["r²SCAN single point, 36 runs (10 atoms): from 18 s to 24 s (both of those: 128 k-points) on 4 vCPUs (AMD EPYC), summing to 13 min.", "r²SCAN single point, 130 runs: from 8 s (20 atoms, 64 k-points) to 61 s (80 atoms, 20 k-points) on 16 vCPUs (AMD EPYC), summing to 37 min.", "r²SCAN DFPT permittivity and Born charges with their ground state (10 atoms, 64 k-points, further k-points of its own for the field's response): 16 s on 16 vCPUs (AMD EPYC).", "phonopy, phonon spectrum and thermal properties from given force constants (10 atoms): 3 s on 4 vCPUs (AMD EPYC).", "phonopy, phonon density of states from given force constants (10 atoms): 2 s on 4 vCPUs (AMD EPYC).", "phonopy, phonon dispersion from given force constants (10 atoms): 2 s on 4 vCPUs (AMD EPYC).", "Together these used 11 vCPU-hours."]}}